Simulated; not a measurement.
{"formula": "TaSi2", "space_group": "P6_422", "property": "barrier to an atom's migration", "of": {"atom": "Si", "mechanism": "vacancy", "path": "the easiest"}, "method": {"name": "r²SCAN in a supercell, on paths from nudged elastic bands in the learned potential PET-MAD", "program": "The DFT code, with UPET 0.3.1 and ASE 3.30 for the paths", "known_error": "For vacancies in eight pure metals in our tests, plain r²SCAN missed measured barriers by 0.12 eV on average."}, "notes": ["The barrier is the least energy, above the lowest form of one isolated vacancy, at which the hops that were found join into an endless path. The energy to make the vacancy, its binding to other defects, and zero-point motion are left out.", "The supercell has 72 atoms and repeats every 9.6 Å, with the crystal's lattice held. The vacancy is neutral, since the crystal is a metal.", "The potential's own values and the size corrections come from structures that the learned potential PET-MAD relaxed and DFT didn't. The potential was trained on r²SCAN.", "Only hops between Si's own sites were tried, though in an alloy a path through another element's may be lower.", "Each energy has its own size correction, for the strain between the defect and its periodic copies, which the potential finds in a cell of 216 atoms.", "Fixed settings of the search for hops, unless a run says otherwise: BFGS relaxes the defect's forms to 0.015 eV/Å or for 150 steps, whichever comes first. A band starts with 5 to 9 images between its ends, and has springs of 1 eV/Å² and the improved tangent. FIRE moves it to 0.3 eV/Å or for 25 steps, and then, with its top image climbing and looser limits for the others, to 0.04 eV/Å or for 80 steps. A band that passes a resting place is split there. A top image that hasn't settled is then moved on its own, by BFGS. A hop is given up if its ends relax to other places, if over 0.12 eV/Å is left on its top image, or if an atom jumps over 2.2 Å between images. In a larger cell BFGS relaxes each form and saddle to 0.01 eV/Å or for 110 steps, with a saddle kept from moving along its band. Any band still running 120 minutes into the search is stopped, and so is any relaxation at 180 minutes.", "Fixed settings of DFT's correction of a hop: it takes up to 10 quasi-Newton steps, which start from the potential's force constants and move no atom over 0.2 Å. They end once the next is predicted to change the energy by under 0.02 eV, or 0.06 after the last that is allowed, and that change is added. A saddle whose first forces reach 0.15 eV/Å (rms) is also tested by a step off it, if any step is left.", "The values leave out spin–orbit coupling."], "caution": "Some of these results are doubtful; see the notes after them.", "structure": {"cell": {"a": 4.779, "c": 6.555}, "sites": [["Ta", "3c", 0.5, 0, 0], ["Si", "6i", 0.1583, 0.3166, 0]], "relaxed_in": "r²SCAN", "starting_structure": "a measured one from the Crystallography Open Database"}, "values": {"barrier_eV": 0.5, "path_crosses_the_crystal": "along a, or along a like direction in a separate row", "hops_calculated_in_DFT": [{"between": "two Si sites", "length_Å": 2.83, "direction": "along ⟨1 −1 0⟩", "saddle_above_the_lowest_form_eV": 0.5}], "neighbours_of_the_moving_atom": {"at_the_limiting_saddle": "2 Si at 2.38 Å and 4 Ta at 2.52 to 2.94 Å", "nearest_other_atom_there": "Ta at 3.01 Å", "nearest_Si_there_had_they_not_moved": "2.31 Å", "nearest_Si_when_it_is_on_its_lattice_site": "5 at 2.55 to 2.83 Å"}, "size_correction_in_the_barrier_eV": 0.02, "by_the_learned_potential_alone": {"barrier_eV": 0.33, "energies_along_the_limiting_hop_without_size_correction_eV": [0.0, 0.18, 0.3, 0.32, 0.31, 0.21, 0.01], "limiting_hop_bows_by_Å": 0.3}}, "ground_state": {"method": "r²SCAN", "program": "dft", "energy_above_hull_meV_per_atom": 0, "magnetic_order": "none"}, "notes_on_the_results": {"notes": ["On the potential's vacancy and saddle, r²SCAN found forces of 0.13 eV/Å (rms). Relaxing them in r²SCAN moved atoms by up to 0.04 Å. That took 1 step for the vacancy and 1 step for the saddle.", "By the potential alone, on structures that it relaxed and with its size corrections, joining hops into one network in the ab plane takes 0.34 eV more than its own easiest path.", "Joining hops into one network in all three directions takes 0.95 eV, by a calculation that rests partly on structures which only the potential relaxed.", "In the supercell the potential has 0.32 eV for the saddle that limits its own easiest path, and on the same structures, with no atom moved, a second potential, PET-OMat, has 0.52 eV.", "The search follows a limited number of forms and hops, and can miss a lower path. Of 5 candidate hops, 3 were followed to a saddle."]}, "run_times": {"this_property": ["The learned potential PET-MAD, relaxations and nudged elastic bands for a vacancy's hops (71 atoms, at least 3 paths, minima and saddles relaxed again with 215 atoms): 2.2 min on 16 vCPUs (AMD EPYC).", "The learned potential PET-MAD, finite-difference Hessian to precondition DFT's steps, 2 runs (71 atoms): 89 to 91 s each on 4 vCPUs (AMD EPYC).", "r²SCAN single point, 4 runs (71 atoms, 100 k-points): 2.1 to 3.4 min each on 16 vCPUs (AMD EPYC), summing to 11 min.", "Together these used 3.6 vCPU-hours."]}}